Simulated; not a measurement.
{"formula": "Sr2AgSn6", "space_group": "Amm2", "property": "optical response and colour of a metal", "method": {"name": "r²SCAN", "program": "dft", "known_error": "In our tests on 21 metals, its reflectance near 633 nm missed the measured one by 4 percentage points in the median, but by 19 to 28 in copper, TiN and AuAl₂, and in an earlier test by 38 in VN."}, "notes": ["The spectrum is that of independent particles, without local fields or spin–orbit coupling. The free electrons' damping isn't calculated, but taken as 0.1 eV. The transitions between bands are smeared by 0.1 eV, and their lifetimes, which would smooth peaks and dips, are left out.", "A reflectance is a flat surface's at normal incidence, and the colour is that of its mirror reflection in daylight. They and ε are means over polarisations. The film is free-standing and has that mean ε, and the sunlight is AM1.5G. The sphere is far smaller than the wavelength, and a value for a range is a mean over photon energy.", "The lowest plasmon is taken as the first energy at which ε₁ rises through zero with an ε₂ under 2, or under 5 if that zero is sharp. The strongest peak of energy loss can lie far higher. Over 8 eV ε₁ often grazes zero, so the plasmon can be many eV wide, and another zero could have counted. Its energy hasn't been tested against measurement.", "The remaining notes are on the crystal's structure and ground state.", "r²SCAN puts grey tin, the reference for Sn, about 0.1 eV per atom too far below white tin, the metal (against the real difference in Mehl et al., arXiv:2010.07168). So a metal's formation energy can be about 0.1 eV too high for each Sn atom, as our fit to measured intermetallics also finds, with a wide scatter. That changes its energy above the hull only where elemental Sn is a competing phase."], "values": {"unscreened_plasma_energy_of_free_electrons_eV": 4.59, "least_unscreened_plasma_energy_over_polarisations_eV": 1.51, "polarisation_of_plasmon_and_onset": "along a", "lowest_plasmon_eV": 12.31, "interband_onset_eV": null, "reflectance_percent": {"450 nm": 55, "550 nm": 61, "633 nm": 66, "650 nm": 66}, "permittivity_at_633_nm": {"ε1": -4.1, "ε2": 18}, "interband_ε2": {"0.5 eV": 58, "0.75 eV": 39, "1 eV": 36, "1.25 eV": 24, "1.5 eV": 18, "2 eV": 17, "3 eV": 12, "5 eV": 6.0}, "plasmonic_quality_−ε1/ε2_at_633_nm": 0.23, "colour_CIELAB": {"L*": 83, "a*": 1, "b*": 5, "C*": 6}, "sunlight_absorbed_by_an_opaque_piece_percent": 35, "daylight_through_a_10_nm_film_percent": 27, "width_of_hyperbolic_range_eV": 0.13, "absorption_of_a_small_sphere_in_water_um2_per_um3": {"400 to 700 nm": 20, "700 to 1350 nm": 3.6}, "mean_interband_ε2_from_800_to_2500_nm": 34}, "structure": {"cell": {"a": 4.624, "b": 4.53, "c": 25.305}, "sites": [["Sr", "2a", 0, 0, 0], ["Sr", "2a", 0, 0, 0.3368], ["Ag", "2b", 0.5, 0, 0.554], ["Sn", "2a", 0, 0, 0.6177], ["Sn", "2a", 0, 0, 0.7314], ["Sn", "2b", 0.5, 0, 0.1188], ["Sn", "2b", 0.5, 0, 0.2325], ["Sn", "2b", 0.5, 0, 0.4477], ["Sn", "2b", 0.5, 0, 0.8796]], "relaxed_in": "r²SCAN", "starting_structure": "a calculated one from the Alexandria database"}, "ground_state": {"method": "r²SCAN", "program": "dft", "energy_above_hull_meV_per_atom": 55, "magnetic_order": "none"}, "notes_on_the_results": {"notes": ["The free electrons' plasma energy is 4.59 eV (5.7 along a, 5.3 along b and 1.5 along c). The plasmon is given for light polarised along a, where the crystal conducts best. With the transitions between bands, the lowest plasmon lies at 12.31 eV, where that polarisation's ε₁ rises through zero and ε₂, with the free electrons' part, is 0.38.", "For light polarised along a, the ε₂ of the transitions between bands is already over 1 at 0.3 eV, the lowest energy that is looked at, so no onset is given. A clear window, in which it stays under 1 just above the plasmon, is looked for only where the plasmon lies under 5 eV.", "At 633 nm, by axis, ε is −13 + 8.5i along a, −10 + 16i along b and 11 + 29i along c. Depending on the polarisation, it reflects 76% along a, 66% along b and 55% along c, a contrast of 21 points.", "The absorption of a small sphere of it in water has no strong, clear peak between 0.5 and 5 eV, but rises to 83 μm² per μm³ by 5 eV. The sphere's plasmon needs ε₁ near −3.5 and a small ε₂.", "From 0.67 eV to 0.80 eV the crystal is hyperbolic: ε₁ is negative for one polarisation and positive for another, and in both larger in size than ε₂. The loss matters least at 0.73 eV, where ε is −64 + 51i along a, −43 + 69i along b and 18 + 15i along c. Its lower end is set by the positive ε₁, and just beyond it ε is 16 + 17i along c. Its upper end is set by the negative ε₁, and just beyond it ε is −45 + 46i along a."]}, "run_times": {"this_property": ["r²SCAN single point with independent-particle optics (9 atoms, 240 k-points, 145 bands, k·p interpolation between the k-points): 2.4 min on 4 vCPUs (AMD EPYC)."]}}